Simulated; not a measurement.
{"formula": "Y2Rh3Al9", "space_group": "C2/c", "property": "Bader charges", "method": {"name": "r²SCAN, with Bader's analysis of the density", "program": "our DFT code", "known_error": "In our tests on over 100 crystals, our DFT code's and VASP's mean charges of an element differed by 0.01 e in the median, and by about 0.3 e at most, in perchlorates, where our DFT code's match a calculation with all the electrons."}, "notes": ["Sites are numbered by element in the order of the structure's list, and are given only where an element's atoms differ by 0.05 e or more.", "A Bader charge is not an oxidation state: in a salt it's usually smaller, and in an alloy it also counts how the atoms share the space.", "Our own script averages the atoms' charges, and gives any maximum of the density on a bond between two like atoms of a non-metal or metalloid to those atoms.", "Electrons between the atoms, as in an electride, count as an atom's unless the density has a maximum there."], "values": {"mean_charges_e": {"Y": 1.53, "Rh": -4.27, "Al": 1.08}, "charges_of_unlike_sites_e": {"Al1": 0.83, "Al2": 1.18, "Al3": 1.31, "Al4": 0.8, "Al5": 1.16}, "mean_basin_volumes_Å3": {"Y": 15.4, "Rh": 34.1, "Al": 11.0}}, "structure": {"cell": {"a": 13.083, "b": 7.504, "c": 10.407, "beta": 114.76}, "sites": [["Y", "8f", 0.1691, 0.0834, 0.2494], ["Rh", "4c", 0.25, 0.25, 0], ["Rh", "8f", 0.0859, 0.242, 0.5005], ["Al", "4e", 0, 0.3699, 0.25], ["Al", "8f", 0.0591, 0.0839, 0.926], ["Al", "8f", 0.0997, 0.4155, 0.0507], ["Al", "8f", 0.104, 0.3156, 0.7476], ["Al", "8f", 0.2251, 0.417, 0.4293]], "relaxed_in": "r²SCAN", "starting_structure": "a calculated one from the Alexandria database"}, "ground_state": {"method": "r²SCAN", "program": "our DFT code", "energy_above_hull_meV_per_atom": 0, "magnetic_order": "none"}, "run_times": {"this_property": ["Our DFT code, r²SCAN single point with Bader charges (28 atoms, 192 k-points): 23 s on 16 vCPUs (AMD EPYC)."]}}